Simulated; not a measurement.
{"formula": "La2SnO2S3", "space_group": "Pnma", "property": "dielectric response", "method": {"name": "r²SCAN perturbation theory, at 0 K", "program": "dft", "known_error": "In our tests against measurements, in r²SCAN, electronic permittivities of main-group and closed-shell compounds were typically 4% too high (65 crystals), and static ones under 20 were 4% off (85, mostly measured at room temperature)."}, "notes": ["The indices and the reflectance, at normal incidence, hold well below the gap and above the vibrations, and the polarisability is by Clausius and Mossotti's relation. A single permittivity is a mean over directions, and the single index and the reflectance follow from the mean electronic permittivity. The principal indices are listed lowest first, and the birefringence is their spread.", "Tensors have x along a and y in the plane of a and b, and a Born tensor is that of the atom at its site's listed position, with a row for each direction of the field. An element's sites are numbered in the structure's order.", "The listed frequencies are harmonic, at Γ and transverse, with each degenerate set given once. Stability away from Γ wasn't calculated.", "The values leave out spin–orbit coupling.", "The remaining notes are on the crystal's structure and ground state.", "The gap in r²SCAN is typically 20 to 30% too narrow, by our tests."], "caution": "Some of these results are doubtful; see the notes after them.", "structure": {"cell": {"a": 5.895, "b": 19.171, "c": 5.882}, "sites": [["La", "8d", 0.2479, 0.063, 0.0019], ["Sn", "4c", 0.3462, 0.25, 0.4294], ["O", "8d", 0.0007, 0.0004, 0.7487], ["S", "4c", 0.2573, 0.25, 0.0186], ["S", "8d", 0.2437, 0.1339, 0.5128]], "relaxed_in": "r²SCAN", "starting_structure": "a calculated one from the Materials Project"}, "values": {"static_permittivity": 17.6, "electronic_permittivity": 5.73, "ionic_permittivity": 11.9, "refractive_index": 2.39, "principal_refractive_indices": [2.329, 2.388, 2.463], "birefringence": 0.134, "reflectance_below_the_gap": 0.169, "electronic_polarisability_Å3_per_formula_unit": 24.3, "static_permittivity_tensor": [[16.7, 0, 0], [0, 20.5, 0], [0, 0, 15.8]], "electronic_permittivity_tensor": [[5.7, 0, 0], [0, 6.07, 0], [0, 0, 5.42]], "born_charges_e": [{"site": "La", "mean": 4.43, "tensor": [[4.46, -0.13, 0], [0.03, 4.39, -0.13], [0.03, 0.11, 4.46]]}, {"site": "Sn", "mean": 3.15, "tensor": [[3.49, 0, 0.58], [0, 3.02, 0], [-0.22, 0, 2.96]]}, {"site": "O", "mean": -3.14, "tensor": [[-3.12, 0.01, 0.02], [-0.03, -3.2, 0], [0.08, 0.01, -3.11]]}, {"site": "S1", "mean": -1.89, "tensor": [[-2.38, 0, -0.37], [0, -1.3, 0], [-0.4, 0, -2.01]]}, {"site": "S2", "mean": -1.92, "tensor": [[-1.89, -0.14, -0.02], [-0.14, -2.05, 0.12], [0.09, 0.35, -1.83]]}], "infrared_active_frequencies_cm-1": [37, 61, 66, 67, 71, 90, 111, 115, 121, 137, 157, 158, 160, 165, 179, 180, 201, 204, 253, 253, 274, 275, 275, 293, 308, 308, 315, 337, 355, 363, 368, 476, 505, 519], "permittivity_that_each_adds": [0.14, 0.04, 0.17, 3.12, 0.07, 0.04, 0.01, 0.0, 0.15, 0.02, 1.45, 0.96, 0.22, 0.02, 0.13, 0.09, 0.0, 0.02, 0.01, 0.0, 1.92, 0.0, 1.87, 0.01, 0.13, 0.02, 0.13, 0.01, 0.01, 0.94, 0.04, 0.19, 0.0, 0.0], "other_optical_frequencies_cm-1": [34, 50, 51, 71, 83, 88, 90, 97, 98, 109, 110, 110, 112, 112, 113, 113, 113, 121, 123, 124, 128, 158, 159, 163, 164, 167, 168, 178, 180, 180, 181, 184, 191, 202, 202, 254, 254, 274, 292, 292, 293, 306, 308, 308, 308, 315, 337, 356, 369, 393, 393, 401, 401, 403, 403, 422, 503, 504, 506], "highest_polar_longitudinal_frequency_cm-1": 519}, "ground_state": {"method": "r²SCAN", "program": "dft", "energy_above_hull_meV_per_atom": 0, "magnetic_order": "none"}, "notes_on_the_results": {"notes": ["The k-mesh may be coarse for the vibrations. It wasn't refined further, since a small error in their forces would change the static permittivity by under 4%.", "Of the 11.9 that the ions add to the mean permittivity, 3.12 comes from the vibration at 67 cm⁻¹ (kinetic energy 59% S and 31% La), 1.92 from that at 274 cm⁻¹ (91% O) and 1.87 from that at 275 cm⁻¹ (91% O). The lowest vibration that adds 0.1 or more is at 37 cm⁻¹ (82% La), and adds 0.14. The polar vibrations' mean frequency, weighted by what each adds and taken over inverse squares, is 106 cm⁻¹.", "The lowest optical vibration's kinetic energy is 79% La and 13% S, and the highest one's 90% O.", "The structure's symmetry forbids piezoelectricity."]}, "run_times": {"this_property": ["r²SCAN DFPT Γ-point phonons, permittivity and Born charges with their ground state (32 atoms, 24 k-points, further k-points of its own for the field's response): 4.9 min on 16 vCPUs (AMD EPYC)."]}}